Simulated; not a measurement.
{"formula": "V8Al3", "space_group": "C2/m", "property": "plasma frequency and Fermi velocity", "method": {"name": "r²SCAN", "program": "The DFT code and BoltzTraP2 26.3.1", "known_error": "In our tests on 28 metals, its plasma frequencies missed the measured ones by 13% in the median and were mostly too high, most of all in the magnets Fe and FeSn, at 1.7 and 2.6 times the measured."}, "notes": ["BoltzTraP2 interpolated the bands from 1505 irreducible k-points. The sums over the Fermi surface are at 300 K, without spin–orbit coupling. The plasma frequency is Drude's, unscreened. All electrons are taken to have one mean free path λ, which isn't calculated. Correlations that make electrons heavier are left out.", "These are the figures of the magnetic order that is given, and can change much with that order.", "The remaining notes are on the crystal's structure and ground state.", "r²SCAN can give a metal moments that are too large, or that the real one lacks, and can choose the wrong order."], "structure": {"cell": {"a": 27.333, "b": 4.317, "c": 2.573, "beta": 93.36}, "sites": [["V", "4i", 0.0915, 0, 0.5477], ["V", "4i", 0.1842, 0, 0.4681], ["V", "4i", 0.2701, 0, 0.1857], ["V", "4i", 0.4548, 0, 0.4305], ["Al", "2a", 0, 0, 0], ["Al", "4i", 0.3644, 0, 0.9329]], "relaxed_in": "r²SCAN", "starting_structure": "a calculated one from the Alexandria database"}, "values": {"plasma_frequency_eV": 2.4, "rms_fermi_velocity_1e5_m_per_s": 1.85, "resistivity_times_mean_free_path_1e-16_ohm_m2": 18.0, "lowest_plasma_frequency_eV": 1.44, "highest_plasma_frequency_eV": 3.24, "resistivity_times_mean_free_path_along_best_axis_1e-16_ohm_m2": 11.7, "resistivity_times_mean_free_path_along_worst_axis_1e-16_ohm_m2": 40.2}, "ground_state": {"method": "r²SCAN", "program": "dft", "energy_above_hull_meV_per_atom": 105, "magnetic_order": "antiferromagnetic"}, "notes_on_the_results": {"notes": ["The plasma frequency is 3.24 eV along c, 2.19 along b and 1.44 normal to the bc plane, with a root mean square of 2.40. On their own k-mesh, these sums have 0.89 states per eV and atom at the Fermi level.", "The resistivity times λ is 11.7 × 10⁻¹⁶ Ω m² along c, 17.8 along b and 40.2 normal to the bc plane, with a harmonic mean of 18.0.", "The remaining notes are on the crystal's structure and ground state.", "The crystal's relaxation began in space group Immm with 11 atoms in the primitive cell, and didn't keep that symmetry."]}, "run_times": {"this_property": ["r²SCAN single point with band energies, 11 runs (22 atoms, 400 k-points, spin-polarised): from 63 s (bands at 85 k-points) to 3.4 min (bands at 320 k-points) on 16 vCPUs, summing to 22 min.", "BoltzTraP2, band interpolation and Boltzmann transport, 4 runs (22 atoms, 26 bands): from 5 s (598 irreducible k-points) to 13 s (1,505 irreducible k-points) on 4 vCPUs, summing to 34 s.", "Together these used 6.0 vCPU-hours."]}}